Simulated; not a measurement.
{"series": "Guests put into the same voids of amorphous Pd₈₀Si₂₀, in which only the guest changes", "guest": "In", "host": "amorphous Pd₈₀Si₂₀", "what": "One extra In atom, put in turn into each cell's roomiest void and the roomiest that lies 4.5 Å or more from that, and the lowest way that was found out of the place in which it comes to rest. That can be the site of a host atom, which it has pushed away. These are single hops, often uphill or with neighbours moving too, and not a path across the film.", "method": "Plane-wave PAW DFT in our DFT code, in neutral cells at the host's own lattice, with a Gaussian smearing of 0.1 eV and no vibrational terms. r²SCAN relaxed the atoms to about 0.025 eV/Å, and ran climbing-image elastic bands to 0.06, at the one k-point (¼, ¼, ¼) and without the program's default test that a top has only one unstable direction. Its energies are single points with a search for lower electronic states, on a shifted 2×2×2 mesh, with a smooth cutoff centred on 510 eV, and are extrapolated to no smearing. PBEsol and RPBE have the same structures, scaled to the host's volume in that functional, with no relaxation or search of their own, so a very low barrier can come out negative. They start from r²SCAN's state, or for a foreign guest from V to Ni afresh, with a moment on it.", "search": "The learned potential PET-MAD-S 1.6 let the guest fall, up to six times, to any lower state that it found within 2 Å or behind a barrier under 0.3 eV. It then pulled it in up to 16 directions until it rested in a well 2 Å or more away, and relaxed up to six of those paths. r²SCAN ran up to four of the lowest. From r²SCAN's start, another learned potential then made bands to up to 32 points around the guest, and r²SCAN ran up to three of the lowest. Where r²SCAN met a lower start, both searches proposed again from there, for up to six rounds in all. r²SCAN's lowest band from the last start that moves the guest 1.8 Å or more is given, with any that ends in a well preferred.", "definitions": "The solution energy is the cell's with the guest, less the host's and that of an atom of the guest's element. Where the host relaxed to a lower state once the guest was taken out, that state is the reference (host_settled_by_eV). The barrier is the path's top over its start, and the top over the element is the sum of those two. Any settling of the glass along the path counts in its top and end. An element's reference is its crystal, relaxed in each functional: body-centred tetragonal In. A rate is (kT/h) exp(−barrier/kT), with that prefactor assumed, for a guest that is already at the start. It ignores the hop back, and so is no rate of diffusion. Neighbours lie within 0.45 Å of the sum of the two covalent radii. Charges and volumes are Bader's, and are null where the program warned of unstable basins at or beside the guest, and for Be, whose charges proved erratic. Moments are Hirshfeld's, and in a host that is otherwise no magnet a small one on the cell alone may be an artefact. atoms_near lists those within 3.6 Å of the guest, by their x, y and z from it in Å. band is at the one k-point, and gives each image's distance of the guest from its start in Å, and its energy in eV. Of the other bands, an unfinished one was usually stopped as too high, so its top is no saddle, and one to no well ends under 0.05 eV below its top. band's_warnings are the program's own codes. estimated_change_at_a_relaxed_volume_eV comes from the pressures and the bulk modulus, and isn't included in any value.", "lab_check": "This missed its check. In 16 scored cases in Pd–Cu–Si and Fe–Ni–B glasses, the main method's mean barrier was on average 58% from the measured activation energy of diffusion (as tabulated by Faupel et al., Rev. Mod. Phys., 2003), and too low in all, where our mark was 25%. So these single hops' barriers and rates shouldn't be taken for those of long-range diffusion. Changes between guests in one glass were off by a mean of 0.84 eV, or 95% of their measured size, and 29 of the 45 over 0.3 eV had the right sign. No solution energy was checked.", "known_errors": "Sites differ, so in nitrides and carbides a case's mean solution energy has a standard error of about 0.24 eV (34% of its typical size), and its mean barrier one of 0.23 eV (18%). In other hosts those are 0.16 eV (26%) and 0.18 eV (16%). A missed path leaves a barrier too high, and a missed site leaves a solution energy too high and usually its barrier too low. A settling of the glass that no run exposed counts as binding, and leaves a solution energy too low. The later rounds of the search lowered the first round's top by over 0.1 eV in 161 of 791 voids. In 5% of hops the motion across the top is chiefly the host's, so the barrier of the guest's own step may differ. In 15 cases, a search twice as hard from another seed moved 90 solution energies by a mean of 0.24 eV (31% of their mean size): 22 down and 14 up by over 0.1 eV, and at worst by 2.0. It moved 88 barriers by a mean of 0.29 eV (22% of their mean size): 22 down and 24 up by over 0.1 eV, and at worst by 2.5. It moved those 15 cases' mean barriers by a mean of 0.16 eV (12% of their mean size). Going from the one k-point to the mesh moved 1309 barriers of voids and vacancies by a mean of 0.05 eV (5% of their mean size), and a 3×3×3 mesh then moved 16 voids' barriers by a mean of 0.02 eV (1% of their mean size). VASP's r²SCAN, on the same structures, differed from 23 barriers by a mean of 0.005 eV (0.5% of their mean size). The test of a top's order left 13 voids' barriers unchanged, 12 of them in metallic glasses. Three more, in trial cells of nitrides, gave no comparison, as the repeat found a lower start. No larger cell was tried.", "the_host": {"cells": "3 periodic cells with no surface, chosen from four or five for a low energy and no strong Bragg peak, though so small a cell can be partly ordered or demixed. Learned potentials quenched them from the melt (NEP89, under 1 GPa, at about 2 and 8 K/ps). The learned PET-MAD-S 1.6 annealed each briefly and kept whichever of 490 or more local disturbances, swaps of unlike atoms among them, lowered it, and r²SCAN relaxed it to about zero stress. Such a glass can still settle further, and a deposited film can be more porous, less pure or crystalline.", "atoms_in_a_cell": {"Pd": 80, "Si": 20}, "in_r²SCAN_without_spin": {"density_g_cm3": 10.2, "one_cell's_rough_bulk_modulus_GPa": 170, "states_at_the_Fermi_level_per_eV_and_atom": 0.42, "mean_Bader_charges_e": {"Pd": -0.27, "Si": 1.08}}}, "over_the_voids": {"solution_energy_eV": {"count": 6, "mean": {"r²SCAN": -0.63, "PBEsol": -0.56, "RPBE": -0.46}, "r²SCAN's_range": [-1.2, -0.07], "r²SCAN's_standard_error": 0.17, "methods'_agreement_beyond_0.05_eV": {"on_each_member's_sign": {"agree": 5, "disagree": 1}, "on_each_pair's_order": {"agree": 13, "disagree": 0, "too_close_to_tell": 2}}}, "barrier_eV": {"count": 6, "mean": {"r²SCAN": 0.93, "PBEsol": 1.05, "RPBE": 0.81}, "r²SCAN's_range": [0.48, 1.48], "r²SCAN's_standard_error": 0.16, "methods'_agreement_beyond_0.05_eV": {"on_each_member's_sign": {"agree": 6, "disagree": 0}, "on_each_pair's_order": {"agree": 12, "disagree": 1, "too_close_to_tell": 2}}}, "top_over_the_element_eV": {"count": 6, "mean": {"r²SCAN": 0.31, "PBEsol": 0.48, "RPBE": 0.36}, "r²SCAN's_range": [-0.41, 0.66], "r²SCAN's_standard_error": 0.15, "methods'_agreement_beyond_0.05_eV": {"on_each_member's_sign": {"agree": 6, "disagree": 0}, "on_each_pair's_order": {"agree": 12, "disagree": 0, "too_close_to_tell": 3}}}}, "voids": [{"cell": 1, "solution_energy_eV": {"r²SCAN": -0.07, "PBEsol": 0.19, "RPBE": 0.02}, "barrier_eV": {"r²SCAN": 0.48, "PBEsol": 0.4, "RPBE": 0.42}, "top_over_the_element_eV": {"r²SCAN": 0.41, "PBEsol": 0.59, "RPBE": 0.45}, "end_over_start_eV": {"r²SCAN": 0.36, "PBEsol": 0.27, "RPBE": 0.31}, "log10_of_the_hop's_rate_per_s": {"100 °C": {"r²SCAN": 6.5, "PBEsol": 7.4, "RPBE": 7.2, "spread": 0.9}, "400 °C": {"r²SCAN": 9.6, "PBEsol": 10.1, "RPBE": 10.0, "spread": 0.5}}, "in_r²SCAN": {"start's_distance_from_the_void_Å": 3.2, "at_the_start": {"neighbours": {"Pd": {"count": 10, "shortest_Å": 2.59, "mean_Å": 2.8}, "Si": {"count": 1, "shortest_Å": 2.96, "mean_Å": 2.96}}, "charge_e": 0.82, "volume_Å³": 14.8, "moment_μB": 0.0, "atoms_near": "Pd 0.43 -2.54 -0.21; Pd -0.43 1.68 1.96; Pd -1.66 -1.13 -1.71; Pd 2.25 0.44 -1.38; Pd 2.14 0.81 1.40; Pd -1.88 -1.77 1.05; Pd -0.28 1.67 -2.24; Pd -2.70 1.04 0.30; Si -1.13 2.73 -0.24; Pd 0.21 -0.92 2.89; Pd 1.32 2.93 -0.15; Pd 0.64 -0.75 -3.32; Si 2.15 -2.12 -1.95"}, "host_atoms_displaced_over_1_Å_at_the_start": {"Pd": 4, "Si": 1}, "rise_in_the_cell's_pressure_on_insertion_GPa": 3.42, "estimated_change_at_a_relaxed_volume_eV": {"solution_energy": -0.32, "barrier": 0.03}, "at_the_top": {"neighbours": {"Pd": {"count": 7, "shortest_Å": 2.5, "mean_Å": 2.69}}, "charge_e": 0.83, "volume_Å³": 15.5, "moment_μB": 0.0, "atoms_near": "Pd -0.69 -2.04 -1.28; Pd 1.50 1.72 1.05; Pd -1.40 1.79 1.28; Pd 1.43 1.15 -1.93; Pd -0.74 -0.74 2.54; Pd -2.18 0.28 -1.79; Pd -2.69 -1.11 0.48; Si -0.84 -2.69 1.12; Si 1.33 -1.38 -2.48; Pd 1.87 -2.69 -0.49; Pd 2.20 -0.29 2.57"}, "moving_most_across_the_top": "the guest", "at_the_end": {"neighbours": {"Pd": {"count": 8, "shortest_Å": 2.51, "mean_Å": 2.76}, "Si": {"count": 1, "shortest_Å": 2.91, "mean_Å": 2.91}}, "charge_e": 0.85, "volume_Å³": 14.8, "moment_μB": 0.0}, "jump_Å": 1.86, "neighbours_left_behind": 6, "other_atoms_that_moved_over_1_Å": ["Pd 1.3"], "band": [[0.0, 0.0], [0.1, 0.07], [0.4, 0.26], [0.8, 0.44], [1.2, 0.52], [1.6, 0.45], [1.9, 0.41]], "other_bands'_tops_eV": ["0.73", "1.00 (unfinished)", "1.04 (unfinished)", "1.06 (unfinished)", "1.47 (unfinished)"], "moved_with_spin": false, "rise_in_the_cell's_pressure_from_start_to_top_GPa": -0.19}}, {"cell": 1, "solution_energy_eV": {"r²SCAN": -0.43, "PBEsol": -0.37, "RPBE": -0.29}, "barrier_eV": {"r²SCAN": 0.73, "PBEsol": 0.62, "RPBE": 0.59}, "top_over_the_element_eV": {"r²SCAN": 0.3, "PBEsol": 0.25, "RPBE": 0.3}, "end_over_start_eV": {"r²SCAN": 0.52, "PBEsol": 0.41, "RPBE": 0.4}, "log10_of_the_hop's_rate_per_s": {"100 °C": {"r²SCAN": 3.1, "PBEsol": 4.5, "RPBE": 4.9, "spread": 1.8}, "400 °C": {"r²SCAN": 7.7, "PBEsol": 8.5, "RPBE": 8.7, "spread": 1.0}}, "in_r²SCAN": {"start's_distance_from_the_void_Å": 0.7, "at_the_start": {"neighbours": {"Pd": {"count": 9, "shortest_Å": 2.6, "mean_Å": 2.72}, "Si": {"count": 1, "shortest_Å": 2.95, "mean_Å": 2.95}}, "charge_e": 0.82, "volume_Å³": 14.1, "moment_μB": 0.0, "atoms_near": "Pd 0.84 -2.42 0.48; Pd -1.14 0.82 -2.23; Pd -1.47 2.13 0.57; Pd 1.08 -0.90 -2.30; Pd 1.47 1.22 1.91; Pd 1.59 2.08 -0.71; Pd -1.64 -1.81 -1.20; Pd -0.88 -1.34 2.35; Pd 2.84 -0.52 -0.12; Si 1.58 -1.06 2.26; Si -2.48 0.17 1.66; Si -0.42 2.91 -1.61; Pd -3.35 0.33 -0.49"}, "host_atoms_displaced_over_1_Å_at_the_start": {"Pd": 1, "Si": 1}, "rise_in_the_cell's_pressure_on_insertion_GPa": 2.55, "estimated_change_at_a_relaxed_volume_eV": {"solution_energy": -0.18, "barrier": -0.03}, "at_the_top": {"neighbours": {"Pd": {"count": 8, "shortest_Å": 2.57, "mean_Å": 2.78}}, "charge_e": 0.8, "volume_Å³": 16.2, "moment_μB": 0.0, "atoms_near": "Pd 2.31 -0.66 0.92; Pd -2.14 -1.53 -0.16; Pd -1.86 1.15 -1.49; Pd 0.80 2.54 0.02; Pd 1.04 -2.20 -1.28; Pd -1.35 1.56 1.96; Pd 0.28 -2.69 1.37; Pd -0.97 -1.30 -2.61; Pd 1.08 1.11 2.88; Pd -1.54 -1.11 2.77; Si -1.88 2.86 0.11; Si 0.91 -1.19 3.18; Pd 0.19 1.34 -3.29"}, "moving_most_across_the_top": "the guest", "at_the_end": {"neighbours": {"Pd": {"count": 10, "shortest_Å": 2.67, "mean_Å": 2.84}}, "charge_e": 0.82, "volume_Å³": 15.7, "moment_μB": 0.0}, "jump_Å": 2.11, "neighbours_left_behind": 4, "other_atoms_that_moved_over_1_Å": ["Pd 1.6", "Pd 1.6", "Pd 1.3", "Pd 1.3", "Pd 1.3", "Pd 1.2", "Pd 1.2", "Pd 1.1", "Pd 1.1", "Pd 1.0", "Si 1.0"], "band": [[0.0, 0.0], [0.1, 0.08], [0.1, 0.11], [0.3, 0.11], [0.3, 0.35], [0.4, 0.56], [0.7, 0.69], [1.1, 0.74], [1.9, 0.68], [2.0, 0.6], [2.1, 0.58]], "other_bands'_tops_eV": ["1.05", "1.69", "1.30 (unfinished)", "1.35 (unfinished)", "1.67 (unfinished)"], "moved_with_spin": false, "rise_in_the_cell's_pressure_from_start_to_top_GPa": 0.22}}, {"cell": 2, "solution_energy_eV": {"r²SCAN": -0.35, "PBEsol": -0.35, "RPBE": -0.18}, "barrier_eV": {"r²SCAN": 0.75, "PBEsol": 0.9, "RPBE": 0.65}, "top_over_the_element_eV": {"r²SCAN": 0.4, "PBEsol": 0.55, "RPBE": 0.48}, "end_over_start_eV": {"r²SCAN": 0.1, "PBEsol": 0.11, "RPBE": 0.05}, "log10_of_the_hop's_rate_per_s": {"100 °C": {"r²SCAN": 2.8, "PBEsol": 0.8, "RPBE": 4.1, "spread": 3.3}, "400 °C": {"r²SCAN": 7.5, "PBEsol": 6.4, "RPBE": 8.3, "spread": 1.9}}, "in_r²SCAN": {"start's_distance_from_the_void_Å": 0.7, "at_the_start": {"neighbours": {"Pd": {"count": 10, "shortest_Å": 2.55, "mean_Å": 2.75}, "Si": {"count": 1, "shortest_Å": 2.88, "mean_Å": 2.88}}, "charge_e": 0.84, "volume_Å³": 13.9, "moment_μB": 0.0, "atoms_near": "Pd -0.69 0.73 2.34; Pd 0.05 -2.55 -0.77; Pd -0.13 2.64 0.45; Pd 2.38 -0.67 -1.11; Pd -0.66 1.65 -2.07; Pd 1.65 -1.32 1.73; Pd -1.80 -0.80 -1.92; Pd -2.64 0.78 0.35; Si 0.61 -0.88 -2.67; Pd 2.40 1.47 0.72; Pd -2.20 -1.84 0.93; Si 1.47 2.52 -1.40; Si -0.72 -1.66 2.90"}, "host_atoms_displaced_over_1_Å_at_the_start": {"Pd": 1, "Si": 1}, "rise_in_the_cell's_pressure_on_insertion_GPa": 2.36, "estimated_change_at_a_relaxed_volume_eV": {"solution_energy": -0.15, "barrier": -0.08}, "at_the_top": {"neighbours": {"Pd": {"count": 10, "shortest_Å": 2.58, "mean_Å": 2.79}, "Si": {"count": 1, "shortest_Å": 2.83, "mean_Å": 2.83}}, "charge_e": 0.82, "volume_Å³": 14.3, "moment_μB": 0.0, "atoms_near": "Pd -0.43 0.34 2.52; Pd -0.66 2.41 0.73; Pd -0.49 -2.57 -0.23; Pd 2.10 -1.36 -0.81; Pd -1.64 1.27 -1.74; Pd 2.29 0.72 1.29; Pd -2.73 0.08 0.73; Si 0.20 -1.57 -2.34; Pd 1.08 0.67 -2.53; Si 0.28 2.75 -1.47; Pd 1.30 -2.21 1.85; Pd -2.30 -1.40 -1.77"}, "moving_most_across_the_top": "Si, 3.1 Å from the guest", "at_the_end": {"neighbours": {"Pd": {"count": 9, "shortest_Å": 2.54, "mean_Å": 2.7}}, "charge_e": 0.82, "volume_Å³": 14.3, "moment_μB": 0.0}, "jump_Å": 2.08, "neighbours_left_behind": 5, "other_atoms_that_moved_over_1_Å": ["Si 2.4", "Pd 1.9", "Pd 1.6", "Pd 1.5", "Pd 1.1"], "band": [[0.0, 0.0], [0.1, 0.04], [0.2, 0.06], [0.3, -0.02], [0.4, 0.24], [0.7, 0.59], [0.8, 0.71], [1.1, 0.63], [1.6, 0.39], [1.9, 0.28], [2.1, 0.23]], "band's_warnings": ["neb_end_point"], "other_bands'_tops_eV": ["0.93 (unfinished)", "0.93 (unfinished)", "1.21 (unfinished)", "1.21 (unfinished)", "1.27 (unfinished)"], "moved_with_spin": false, "rise_in_the_cell's_pressure_from_start_to_top_GPa": 0.54}}, {"cell": 2, "took_the_site_of_a_host_atom": "Pd", "solution_energy_eV": {"r²SCAN": -1.2, "PBEsol": -1.07, "RPBE": -0.98}, "barrier_eV": {"r²SCAN": 0.79, "PBEsol": 1.0, "RPBE": 0.59}, "top_over_the_element_eV": {"r²SCAN": -0.41, "PBEsol": -0.07, "RPBE": -0.39}, "end_over_start_eV": {"r²SCAN": 0.65, "PBEsol": 0.71, "RPBE": 0.51}, "log10_of_the_hop's_rate_per_s": {"100 °C": {"r²SCAN": 2.2, "PBEsol": -0.6, "RPBE": 4.9, "spread": 5.5}, "400 °C": {"r²SCAN": 7.2, "PBEsol": 5.7, "RPBE": 8.7, "spread": 3.0}}, "in_r²SCAN": {"start's_distance_from_the_void_Å": 2.0, "at_the_start": {"neighbours": {"Pd": {"count": 10, "shortest_Å": 2.62, "mean_Å": 2.79}}, "charge_e": 0.79, "volume_Å³": 14.9, "moment_μB": 0.0, "atoms_near": "Pd 2.12 -1.53 0.07; Pd -1.74 1.93 -0.52; Pd 0.77 1.51 -2.09; Pd 1.10 2.41 0.51; Pd -0.07 -1.38 -2.32; Pd 0.17 -1.30 2.37; Pd -2.28 -1.51 0.32; Pd -1.78 0.71 1.97; Pd -0.17 -3.11 0.22; Pd 2.47 0.37 2.04; Pd 3.10 1.15 -0.62; Pd -2.94 -0.38 -1.99"}, "host_atoms_displaced_over_1_Å_at_the_start": {"Pd": 21, "Si": 5}, "rise_in_the_cell's_pressure_on_insertion_GPa": 2.72, "estimated_change_at_a_relaxed_volume_eV": {"solution_energy": -0.2, "barrier": -0.12}, "at_the_top": {"neighbours": {"Pd": {"count": 9, "shortest_Å": 2.58, "mean_Å": 2.8}}, "charge_e": 0.78, "volume_Å³": 16.1, "moment_μB": 0.0, "atoms_near": "Pd -0.13 -1.97 -1.65; Pd -1.13 1.04 2.17; Pd 1.47 0.33 -2.26; Pd -0.67 2.24 -1.42; Pd 1.14 2.28 1.03; Pd 2.50 -0.14 1.18; Pd -1.12 -2.45 0.91; Pd -2.95 -0.25 0.71; Pd 1.68 -2.59 0.57; Si -1.55 -1.22 2.91; Pd -2.47 2.57 0.35; Pd -0.82 0.43 -3.47"}, "moving_most_across_the_top": "the guest", "at_the_end": {"neighbours": {"Pd": {"count": 10, "shortest_Å": 2.58, "mean_Å": 2.82}}, "charge_e": 0.79, "volume_Å³": 15.2, "moment_μB": 0.0}, "jump_Å": 3.18, "neighbours_left_behind": 6, "other_atoms_that_moved_over_1_Å": ["Pd 2.5", "Si 2.1", "Pd 1.4", "Pd 1.4", "Pd 1.3", "Pd 1.2"], "band": [[0.0, 0.0], [0.3, 0.21], [0.5, 0.62], [0.9, 0.73], [1.4, 0.45], [1.7, 0.48], [1.9, 0.71], [2.4], [2.8, 0.83], [3.0, 0.69], [3.2, 0.58]], "other_bands'_tops_eV": ["1.28", "1.31", "1.80 (unfinished)", "1.88 (unfinished)", "2.46 (unfinished)"], "moved_with_spin": false, "rise_in_the_cell's_pressure_from_start_to_top_GPa": 0.74}}, {"cell": 3, "took_the_site_of_a_host_atom": "Pd", "solution_energy_eV": {"r²SCAN": -0.82, "PBEsol": -0.71, "RPBE": -0.62}, "barrier_eV": {"r²SCAN": 1.48, "PBEsol": 1.7, "RPBE": 1.37}, "top_over_the_element_eV": {"r²SCAN": 0.66, "PBEsol": 0.99, "RPBE": 0.75}, "end_over_start_eV": {"r²SCAN": 0.06, "PBEsol": 0.05, "RPBE": 0.04}, "log10_of_the_hop's_rate_per_s": {"100 °C": {"r²SCAN": -7.1, "PBEsol": -10.1, "RPBE": -5.6, "spread": 4.5}, "400 °C": {"r²SCAN": 2.1, "PBEsol": 0.4, "RPBE": 2.9, "spread": 2.5}}, "in_r²SCAN": {"start's_distance_from_the_void_Å": 3.5, "at_the_start": {"neighbours": {"Pd": {"count": 10, "shortest_Å": 2.58, "mean_Å": 2.83}, "Si": {"count": 1, "shortest_Å": 2.9, "mean_Å": 2.9}}, "charge_e": 0.8, "volume_Å³": 15.2, "moment_μB": 0.0, "atoms_near": "Pd 0.07 -0.75 -2.46; Pd 1.49 -0.06 2.18; Pd -0.89 2.01 1.52; Pd 1.99 -1.84 -0.33; Pd 1.80 2.13 0.34; Pd -2.31 0.76 -1.44; Pd -0.42 -2.11 1.85; Pd 0.02 2.16 -1.92; Si -2.71 0.60 0.87; Pd -2.71 -1.61 -0.15; Pd -0.44 -3.12 -0.52; Pd 2.89 0.00 -2.12"}, "host_atoms_displaced_over_1_Å_at_the_start": {"Pd": 22, "Si": 7}, "rise_in_the_cell's_pressure_on_insertion_GPa": 2.6, "estimated_change_at_a_relaxed_volume_eV": {"solution_energy": -0.2, "barrier": -0.2}, "at_the_top": {"neighbours": {"Pd": {"count": 9, "shortest_Å": 2.54, "mean_Å": 2.74}}, "charge_e": 0.8, "volume_Å³": 14.8, "moment_μB": 0.0, "atoms_near": "Pd -0.91 -1.50 -1.83; Pd 0.69 1.80 1.66; Pd -1.92 -0.01 1.75; Pd -1.04 1.89 -1.46; Pd 1.01 -2.45 0.28; Pd 2.13 -0.60 -1.53; Pd 2.55 -0.36 1.17; Pd 0.50 -0.64 2.86; Pd -3.04 0.19 -0.97; Pd 0.45 0.53 -3.39; Pd 1.59 2.78 -1.33; Si -0.32 3.46 0.16; Pd -2.26 2.46 0.97; Si 3.29 1.23 -0.59"}, "moving_most_across_the_top": "Pd, 2.6 Å from the guest", "at_the_end": {"neighbours": {"Pd": {"count": 10, "shortest_Å": 2.65, "mean_Å": 2.83}, "Si": {"count": 1, "shortest_Å": 2.83, "mean_Å": 2.83}}, "charge_e": 0.82, "volume_Å³": 15.2, "moment_μB": 0.0}, "jump_Å": 2.96, "neighbours_left_behind": 6, "other_atoms_that_moved_over_1_Å": ["Pd 2.9", "Pd 2.7", "Pd 2.5"], "band": [[0.0, 0.0], [0.3, 0.27], [0.8, 1.16], [1.4, 1.41], [1.8, 1.37], [2.0, 1.35], [2.1, 1.14], [2.4, 0.65], [2.6, 0.2], [2.8, 0.08], [3.0, 0.05]], "other_bands'_tops_eV": ["1.84", "1.92", "1.52 (unfinished)", "1.90 (unfinished)", "2.22 (unfinished)"], "moved_with_spin": false, "rise_in_the_cell's_pressure_from_start_to_top_GPa": 1.11}}, {"cell": 3, "solution_energy_eV": {"r²SCAN": -0.9, "PBEsol": -1.07, "RPBE": -0.68}, "barrier_eV": {"r²SCAN": 1.38, "PBEsol": 1.65, "RPBE": 1.25}, "top_over_the_element_eV": {"r²SCAN": 0.48, "PBEsol": 0.58, "RPBE": 0.57}, "end_over_start_eV": {"r²SCAN": 1.25, "PBEsol": 1.38, "RPBE": 1.14}, "log10_of_the_hop's_rate_per_s": {"100 °C": {"r²SCAN": -5.8, "PBEsol": -9.4, "RPBE": -4.0, "spread": 5.4}, "400 °C": {"r²SCAN": 2.8, "PBEsol": 0.8, "RPBE": 3.8, "spread": 3.0}}, "in_r²SCAN": {"start's_distance_from_the_void_Å": 2.7, "at_the_start": {"neighbours": {"Pd": {"count": 11, "shortest_Å": 2.62, "mean_Å": 2.78}}, "charge_e": 0.82, "volume_Å³": 14.3, "moment_μB": 0.0}, "host_atoms_displaced_over_1_Å_at_the_start": {"Pd": 12, "Si": 6}, "rise_in_the_cell's_pressure_on_insertion_GPa": 1.95, "estimated_change_at_a_relaxed_volume_eV": {"solution_energy": -0.11, "barrier": -0.2}, "at_the_top": {"neighbours": {"Pd": {"count": 8, "shortest_Å": 2.57, "mean_Å": 2.74}}, "charge_e": 0.83, "volume_Å³": 15.7, "moment_μB": 0.0, "atoms_near": "Pd 1.49 2.04 0.46; Pd 1.05 -1.59 1.74; Pd -2.03 -0.58 -1.49; Pd -1.34 2.22 0.88; Pd 2.52 -0.53 -0.97; Pd -1.12 -2.52 0.23; Pd -2.52 -0.42 1.36; Pd -0.23 2.43 -1.74; Si -0.52 -2.41 -2.17; Pd 1.47 -3.00 -0.81; Pd -0.92 0.86 3.33"}, "moving_most_across_the_top": "the guest", "at_the_end": {"neighbours": {"Pd": {"count": 10, "shortest_Å": 2.59, "mean_Å": 2.83}}, "charge_e": 0.85, "volume_Å³": 14.8, "moment_μB": 0.0}, "jump_Å": 1.99, "neighbours_left_behind": 4, "other_atoms_that_moved_over_1_Å": ["Pd 1.8", "Pd 1.4", "Pd 1.2", "Pd 1.1", "Pd 1.1"], "band": [[0.0, 0.0], [0.1, 0.04], [0.1, 0.18], [0.2, 0.17], [0.2, 0.4], [0.2, 0.85], [0.4, 1.02], [0.5, 1.1], [0.6, 1.13], [1.2], [2.0, 1.06]], "other_bands'_tops_eV": ["1.57", "1.27 (to no well)", "1.64 (unfinished)", "2.05 (unfinished)"], "moved_with_spin": false, "rise_in_the_cell's_pressure_from_start_to_top_GPa": 1.36}}], "run_times": ["a search for paths on the learned potential PET-MAD-S 1.6 (101 atoms): 4,738 s on 16 vCPUs (AMD EPYC).", "r²SCAN relaxations and elastic bands in our DFT code, for a guest in a void, 12 runs (101 atoms): 43 to 126 s each on one H100.", "searches for saddles and their ends with a learned potential, and not DFT, 6 runs (101 atoms): 42 to 162 s each on one shared H100.", "searches for lower electronic states, and single points in r²SCAN, PBEsol and RPBE, in our DFT code, 7 runs (100 to 101 atoms): 33 to 94 s each on one H100.", "r²SCAN relaxation of an element's crystal in our DFT code (1 atoms): 19 s on 8 vCPUs (AMD EPYC).", "PBEsol relaxation of an element's crystal in our DFT code (1 atoms): 16 s on 8 vCPUs (AMD EPYC).", "RPBE relaxation of an element's crystal in our DFT code (1 atoms): 20 s on 8 vCPUs (AMD EPYC).", "searches for lower electronic states, and single points in r²SCAN, PBEsol and RPBE, in our DFT code, 2 runs (100 atoms): 31 to 34 s each on one H200."]}